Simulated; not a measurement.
{"formula": "CoGaCrO4", "space_group": "P4_122", "property": "magnetic ordering temperature, exchange couplings and magnons", "method": {"name": "r²SCAN+U (U = 2.3 eV on Co and 1 eV on Cr) fit to collinear orders' energies, with a classical Monte Carlo", "program": "The DFT code and UppASD 6.0.2", "known_error": "On oxides and fluorides with a U it was mostly too low, and came within a quarter of the measured ordering temperature for 7 of 9 in our first test but only 1 of 11 in a second, where it gave 0.1 to 2 times the measured one, and it was far too high for a ferromagnetic iodide."}, "notes": ["The couplings are from the energies of collinear orders, with the relaxed crystal held. 48 runs were made, in cells of up to 56 atoms. The k-meshes have 16 to 36 points.", "The Curie–Weiss temperature is much rougher than an ordering temperature, and can have the wrong sign where couplings compete.", "With the same couplings, quantum spins S would have mean-field and Curie–Weiss temperatures (S + 1)/S times as large as these classical ones.", "With a U the couplings and magnons may still be too strong. Classical spins order too low, which can hide that in the temperature.", "The remaining notes are on the crystal's structure and ground state.", "In our tests on oxides, the gap in r²SCAN with a U missed measured ones by 0.5 eV on average, and was about as often too wide as too narrow.", "r²SCAN+U can choose the wrong magnetic order, or give one to a crystal that really has none."], "caution": "Some of these results are doubtful; see the notes after them.", "values": {"neel_temperature_K": null}, "structure": {"cell": {"a": 5.899, "c": 8.262}, "sites": [["Co", "4a", 0, 0.246, 0], ["Ga", "4c", 0.2532, 0.2532, 0.375], ["Cr", "4b", 0.5, 0.2486, 0], ["O", "8d", 0.0099, 0.2624, 0.7488], ["O", "8d", 0.2615, 0.4901, 0.9908]], "relaxed_in": "r²SCAN+U (U = 2.3 eV on Co and 1 eV on Cr)", "starting_structure": "a calculated one from the Open Quantum Materials Database"}, "ground_state": {"method": "r²SCAN+U", "program": "dft", "energy_above_hull_meV_per_atom": 19, "magnetic_order": "antiferromagnetic"}, "notes_on_the_results": {"notes": ["Those differ slightly, which adds to the error of any difference between the runs, and can by itself fail a check.", "The fit is too poor for any of the figures below to be given as a value. Such a misfit comes from couplings of more than two spins, from orbitals that are filled differently in different orders, or from longer couplings than could be fitted.", "They are fitted to E = −Σ J e·e over pairs of unit vectors, so a positive J favours parallel spins. There are 7 couplings, out to 5.1 Å, which take in those of longer bonds. Of the couplings, 4 are too small to tell from none, and taken as none. The fit has no separate term for one bond within that reach, at 5.09 Å, so its coupling is either missing or taken in by others. The fit misses the energies by 1.5 meV per spin, where those energies span 16 meV per spin. The spins are Co 3.0 and Cr 3.0 μB, by the orders' net moments.", "The chief couplings in meV, each with the first atom's number of such neighbours and how their spins lie: Cr–Cr −5.08 (2 at 2.94 Å, opposed); Co–Cr +4.36 (2 at 2.95 Å, parallel), −1.84 (2 at 2.95 Å, opposed).", "All of one atom's couplings add up to: Co +12.4, Cr +22.6 meV. In such a sum each counts as positive where it favours this order. In the model, parallel spins lie 8.8 meV per spin above this order, with the structure held.", "In the model this order is stable against every small turn, so no spiral, canting or other order lies lower.", "In a classical Monte Carlo (UppASD) it orders at 42 K, against 71 K in mean field. The Curie–Weiss temperature is −0.12 K for these classical spins.", "Magnons, by UppASD's linear spin-wave theory without anisotropy: their band is 18 meV wide, and long waves travel at 1.9 km/s."]}, "run_times": {"this_property": ["r²SCAN+U single point, 6 runs (28 atoms, 36 k-points, spin-polarised): 41 to 53 s each on 4 vCPUs (Intel Xeon), summing to 4.7 min.", "r²SCAN+U single point, 39 runs (spin-polarised): from 21 s (28 atoms, 36 k-points) to 5.1 min (56 atoms, 16 k-points) on 16 vCPUs, summing to 57 min.", "r²SCAN+U single point (56 atoms, 16 k-points, spin-polarised): 7.8 min on 32 vCPUs (AMD EPYC).", "r²SCAN+U single point, 2 runs (56 atoms, 16 k-points, spin-polarised): 21 to 32 min each on 16 vCPUs.", "UppASD, classical Heisenberg Monte Carlo temperature scan with the model's ground state and spin waves (8 spins and 20 couplings per cell, supercells of some thousands of spins): 17 s on 16 vCPUs (Intel Xeon).", "Together these used 34 vCPU-hours."]}}